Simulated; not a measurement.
{"formula": "KNF6", "space_group": "R-3m", "property": "refractive index and optical absorption", "method": {"name": "r²SCAN by independent particles, moved to HSE06's gap, without excitons, local fields, phonons or spin–orbit coupling", "program": "dft", "known_error": "In our tests on 54 crystals with direct gaps over 1.2 eV, it missed the refractive index measured below the gap by 3% on average, while Abbe numbers were about a quarter too high, and absorption near the edge was often only half the measured."}, "notes": ["The onsets rest on HSE06's gap, which is too narrow in such halides, and leave out excitons, which lower a real edge and so take back part of that error. In our tests on five, that gap lay from 1.5 eV under the measured edge of absorption to 0.3 above it.", "The remaining notes are on the crystal's structure and ground state.", "The gap of a halide in r²SCAN is typically 25 to 35% too narrow, by our tests."], "values": {"refractive_index_at_long_wavelengths": 1.54, "electronic_permittivity": 2.38, "refractive_index_at_589_nm": 1.56, "refractive_index_at_589_nm_by_polarisation": {"across c": 1.56, "along c": 1.57}, "birefringence_at_long_wavelengths": 0.009, "birefringence_at_589_nm": 0.011, "abbe_number": 47, "onset_of_direct_absorption_at_1_per_μm_eV": 5.03, "onset_above_band_gap_eV": 0.7, "onset_of_direct_absorption_at_10_per_μm_eV": 5.64, "direct_absorption_at_589_nm_per_μm": 0, "efficiency_of_an_ideal_solar_cell_0.5_μm_thick_by_direct_absorption_percent": 0.0}, "structure": {"cell": {"a": 5.112, "c": 13.491}, "sites": [["K", "3a", 0, 0, 0], ["N", "3b", 0, 0, 0.5], ["F", "18h", 0.1442, 0.8558, 0.4333]], "relaxed_in": "r²SCAN", "starting_structure": "a calculated one, made by putting other elements into a structure from the Materials Project or the Crystallography Open Database and relaxing it with the learned potential PET-OMat"}, "ground_state": {"method": "r²SCAN", "program": "dft", "energy_above_hull_meV_per_atom": 251, "magnetic_order": "none"}, "notes_on_the_results": {"notes": ["Every transition is moved up by 1.93 eV, which makes the least direct gap 4.43 eV, as in HSE06. The band gap in HSE06 is 4.33 eV, and without phonons nothing is absorbed between the two.", "The transition across r²SCAN's least direct gap, at Γ, is forbidden or nearly so: its Kane energy 2|p|²/m is under 0.01 eV. No transition at that point up to 3.0 eV higher has a mean Kane energy of 1 eV.", "Direct absorption that is under 1 per μm, but can still matter in a thick piece, begins at the least direct gap of 4.43 eV.", "Some polarisation reaches 1 per μm at 4.90 eV, and at 5.29 eV all of them do, a spread of 0.40 eV. By axis, it is first reached at 5.29 eV across c and 4.90 eV along c.", "Up to 11 eV, the mean ε₂, smoothed by 0.1 eV, has peaks of 1.5 at 6.0 eV, 1.1 at 8.6 eV and 7.2 at 10.2 eV."]}, "run_times": {"this_property": ["HSE06 single point with band energies (8 atoms, 108 k-points, bands at 2 k-points): 7 s on 16 vCPUs (AMD EPYC).", "r²SCAN single point with independent-particle optics (8 atoms, 196 k-points, 52 bands, k·p interpolation between the k-points): 18 s on 4 vCPUs (Intel Xeon).", "r²SCAN single point with independent-particle optics (8 atoms, 196 k-points, 1 k-point for the optics, 13 empty bands): 6 s on 4 vCPUs (Intel Xeon).", "Together these used 3.5 vCPU-minutes."]}}